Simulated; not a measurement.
{"material": "amorphous SiO₂/largely crystalline HfO₂ with an oxide layer of 75% Nb and 25% Zr", "family": "dipole layers between amorphous silica and largely crystalline hafnia", "design": {"dopant": "Nb", "codopant": "Zr", "share": 25}, "added_cations_1e14_per_cm2": {"Nb": 5.44, "Zr": 1.81}, "method": "Learned potentials made this structure. NEP89 quenched the two films, and PET-MAD relaxed them, and then, with every mass set to 25 u, melted the middle of the stack at 5000 K, held it at 3200 K for 4.5 ps, cooled it to 1400 K in 9 ps and then to 100 K, and relaxed it. r²SCAN at 500 eV (PAW, Γ point, dipole correction) then relaxed it for up to 12 steps, towards 0.12 eV/Å. Atoms tagged 0 stayed where the potentials put them, and those tagged 2 moved as one body. The undoped stacks' and crystalline oxides' values were calculated beforehand in the DFT code, with the same PAW files. A threshold shift is the vacuum step of a blank, which is the same stack with a layer of HfO₂, less this stack's.", "check_against_measurements": "This method missed its check: for six elements, differences between mean shifts were 0.32 V off, where 0.25 was allowed and predicting no change gives 0.44. That supports a large change's direction, and not its size. The other quantities are unchecked. No measured shift was compared for Nb. No measured shift was compared for Zr.", "limits": "There is no silicon channel, gate metal or fixed charge, and the layer was put at the interface by hand. The potentials have no explicit long-range electrostatics. PET-MAD's energies favour large dipoles more than r²SCAN's do, so it probably exaggerates differences between layers. The slab's free faces can set its gap. The melt's height is fixed by an assumed volume for each oxide, which the added thickness mostly repeats.", "note": "This is one small glass. Its step scatters from glass to glass by 0.6 to 1.2 V, depending on the layer, so only the mean of many is a prediction. A state's shares are as the DFT code divides it among the atoms, and another division would give other shares.", "zero_of_the_shifts": "The blank only adds HfO₂ to HfO₂, which should shift nothing, yet its vacuum step lies 0.26 ± 0.05 V from that of the stack with no layer, for an unknown cause. So the zero of these shifts is unsure by about that much, and those from the blank were mostly more negative than the measured ones. This layer's mean shift is negative from the blank and positive from the stack with no layer, so the calculation doesn't show which way it moves a threshold.", "threshold_shift_of_all_cells_V": {"mean": -0.156, "standard_error": 0.06, "cells": 126, "mean_from_the_stack_with_no_layer": 0.112}, "r2SCAN": {"vacuum_step_hafnia_less_silica_eV": -1.726, "slab_gap_eV": 3.26, "highest_filled_state_shares": {"O": 0.96, "Si": 0.0, "Hf": 0.02, "Nb": 0.02, "Zr": 0.01}, "lowest_empty_state_shares": {"O": 0.31, "Si": 0.0, "Hf": 0.05, "Nb": 0.63, "Zr": 0.01}, "threshold_shift_V": 0.303, "largest_force_left_eV_per_angstrom": 0.118, "dopants": {"Nb": {"effective_coordination_number": 4.75, "oxygen_bond_angstrom": 1.922, "share_of_its_oxygens_on_Si": 0.19, "share_of_its_oxygens_on_Hf": 0.52}, "Zr": {"effective_coordination_number": 5.16, "oxygen_bond_angstrom": 2.075, "share_of_its_oxygens_on_Si": 0.27, "share_of_its_oxygens_on_Hf": 0.27}}, "Si_O_Si_bridges": 44, "oxygens_on_one_Si": 8, "O_O_bonds": 0}, "structure_from_the_learned_potentials": {"cell_angstrom": [10.5, 10.5, 30.0], "elements": "O O Si O O O O O O Si Si O Si Si Si O O O Si O O O Si O O O Si Si O O Si O O O Si O Si O O Si O O O O O Si O Si O Si Si O O Si Si Si O O O O O Si O O O O Si Si O O O O Hf Hf O Hf O O Hf O Hf O O Hf Hf O Hf O Hf O O O O O O Hf O O O O O Hf O Hf O O Hf Hf O O Hf O O O O O O O O O Hf O O O O Hf O O Hf Hf Hf O O Hf O Hf Hf O O O O O Hf O Nb O O O Zr O O O Nb O Nb Nb Zr Nb O O O O O O O O O O O Nb O", "tags": "100001000111110101000100000111101001000111011101100111001001000100101010111212121111222121222211111122111121212122212122121122121111222222221122111111111111111111111111111", "positions_angstrom": [[4.954, 4.372, 10.357], [2.27, 1.735, 8.6], [4.449, 5.534, 6.402], [8.019, 7.15, 5.409], [8.524, 3.012, 6.634], [10.378, 5.147, 10.676], [5.318, 6.712, 5.661], [0.569, 9.319, 8.849], [6.514, 10.289, 7.9], [3.049, 0.792, 9.63], [1.049, 8.109, 12.299], [5.86, 8.783, 10.045], [1.755, 1.981, 11.783], [3.618, 9.77, 13.022], [6.81, 8.898, 8.717], [7.805, 2.575, 13.736], [5.598, 1.404, 6.036], [8.337, 9.031, 9.33], [6.651, 0.181, 6.301], [6.735, 7.722, 7.607], [9.37, 0.597, 8.053], [4.437, 0.557, 12.53], [8.494, 4.187, 7.746], [1.124, 5.967, 8.525], [9.398, 8.479, 7.1], [2.342, 7.92, 7.378], [1.857, 1.486, 7.012], [9.88, 3.617, 10.401], [4.486, 1.328, 10.087], [1.28, 6.978, 13.419], [7.665, 2.103, 12.209], [7.057, 4.287, 8.447], [3.705, 5.359, 12.957], [2.818, 5.676, 6.308], [5.484, 4.293, 8.791], [6.776, 6.997, 17.129], [4.62, 2.615, 6.534], [8.17, 0.663, 5.865], [8.886, 5.684, 7.33], [5.74, 8.125, 11.558], [2.312, 9.116, 12.338], [7.208, 8.312, 12.225], [1.88, 10.378, 6.78], [5.145, 6.671, 11.235], [0.66, 2.803, 10.964], [1.163, 6.014, 10.156], [4.791, 5.529, 7.997], [1.691, 0.8, 14.581], [4.753, 8.635, 12.795], [1.972, 9.331, 8.013], [1.638, 6.504, 7.058], [8.589, 3.032, 11.208], [3.038, 10.348, 14.455], [4.094, 5.433, 11.352], [9.27, 1.555, 6.73], [6.573, 7.714, 5.987], [0.929, 7.474, 10.816], [0.367, 1.914, 6.453], [4.869, 4.063, 5.802], [8.038, 0.505, 12.175], [4.868, 2.918, 8.136], [9.285, 6.987, 6.448], [3.149, 9.836, 9.005], [6.1, 2.408, 11.835], [9.59, 3.572, 8.774], [6.321, 9.27, 5.515], [4.614, 1.861, 11.608], [9.541, 9.507, 8.356], [2.072, 0.684, 10.896], [3.066, 2.214, 6.214], [2.65, 5.544, 10.594], [0.346, 6.641, 6.056], [4.904, 4.117, 20.49], [8.405, 4.246, 20.503], [8.352, 8.104, 18.936], [3.189, 0.683, 23.054], [5.75, 3.389, 16.179], [8.439, 9.775, 22.575], [6.699, 6.948, 19.218], [6.688, 7.37, 24.588], [10.162, 1.765, 19.338], [8.514, 10.461, 14.772], [2.915, 0.263, 17.344], [6.834, 1.612, 19.101], [10.189, 5.931, 23.065], [3.185, 4.557, 24.538], [8.442, 3.266, 24.161], [4.775, 5.39, 18.806], [4.94, 8.518, 24.159], [8.599, 0.266, 18.885], [1.44, 7.047, 22.772], [4.938, 1.801, 22.768], [4.94, 7.049, 22.77], [3.187, 9.807, 24.522], [8.346, 7.923, 14.624], [8.522, 9.453, 20.463], [0.694, 3.527, 18.524], [10.396, 8.407, 20.357], [6.542, 5.618, 20.868], [10.417, 9.037, 17.396], [10.188, 7.369, 24.588], [3.189, 5.93, 23.065], [3.174, 8.358, 20.904], [1.369, 4.393, 20.369], [10.442, 1.445, 17.296], [10.242, 3.158, 20.829], [6.688, 5.933, 23.062], [5.005, 9.495, 20.488], [10.193, 2.116, 24.581], [1.463, 4.794, 15.571], [8.439, 8.521, 24.16], [6.781, 0.391, 20.814], [8.444, 4.525, 22.582], [1.443, 1.801, 22.763], [1.435, 9.772, 22.574], [1.472, 5.996, 19.01], [6.691, 9.813, 24.531], [1.548, 0.891, 19.336], [4.944, 9.774, 22.576], [10.194, 4.559, 24.539], [1.522, 9.659, 20.475], [3.189, 2.113, 24.588], [6.73, 8.366, 20.76], [9.748, 6.468, 16.97], [4.935, 4.523, 22.582], [4.938, 3.266, 24.163], [6.648, 3.064, 20.691], [6.69, 4.56, 24.533], [10.01, 6.847, 18.983], [3.216, 7.011, 19.424], [7.676, 3.03, 15.585], [3.055, 3.1, 20.205], [8.438, 7.05, 22.77], [10.191, 0.682, 23.055], [6.689, 2.119, 24.584], [1.439, 8.516, 24.159], [6.689, 0.684, 23.056], [3.192, 7.367, 24.591], [10.188, 9.811, 24.53], [8.44, 1.8, 22.768], [5.036, 0.344, 18.9], [3.39, 0.413, 20.812], [1.442, 3.265, 24.161], [1.439, 4.521, 22.58], [4.483, 4.193, 17.19], [10.17, 8.954, 12.606], [3.227, 2.733, 11.947], [5.12, 2.792, 18.767], [2.615, 6.048, 14.569], [10.16, 0.372, 20.943], [8.443, 2.856, 19.001], [3.218, 5.592, 20.933], [8.463, 9.381, 13.226], [2.397, 7.84, 15.904], [8.18, 6.64, 15.988], [3.402, 1.431, 18.843], [9.198, 0.09, 16.687], [0.844, 3.311, 16.568], [3.982, 5.552, 16.088], [2.084, 8.611, 18.68], [1.84, 2.129, 15.455], [8.342, 5.59, 19.028], [7.691, 5.037, 15.28], [7.526, 1.441, 16.926], [10.146, 5.688, 20.838], [4.925, 8.017, 19.017], [3.016, 3.04, 17.474], [0.686, 10.297, 15.383], [9.64, 3.392, 15.936], [1.744, 9.262, 16.834], [1.166, 1.375, 13.16]]}, "structure_after_r2SCAN": {"cell_angstrom": [10.5, 10.5, 30.0], "elements": "O O Si O O O O O O Si Si O Si Si Si O O O Si O O O Si O O O Si Si O O Si O O O Si O Si O O Si O O O O O Si O Si O Si Si O O Si Si Si O O O O O Si O O O O Si Si O O O O Hf Hf O Hf O O Hf O Hf O O Hf Hf O Hf O Hf O O O O O O Hf O O O O O Hf O Hf O O Hf Hf O O Hf O O O O O O O O O Hf O O O O Hf O O Hf Hf Hf O O Hf O Hf Hf O O O O O Hf O Nb O O O Zr O O O Nb O Nb Nb Zr Nb O O O O O O O O O O O Nb O", "tags": "100001000111110101000100000111101001000111011101100111001001000100101010111212121111222121222211111122111121212122212122121122121111222222221122111111111111111111111111111", "positions_angstrom": [[5.012, 4.333, 10.352], [2.27, 1.735, 8.6], [4.449, 5.534, 6.402], [8.019, 7.15, 5.409], [8.524, 3.012, 6.634], [10.491, 5.146, 10.684], [5.318, 6.712, 5.661], [0.569, 9.319, 8.849], [6.514, 10.289, 7.9], [3.079, 0.794, 9.606], [1.264, 8.126, 12.244], [5.903, 8.79, 10.07], [1.856, 1.989, 11.756], [3.862, 9.697, 12.92], [6.81, 8.898, 8.717], [7.953, 2.51, 13.626], [5.598, 1.404, 6.036], [8.34, 9.024, 9.322], [6.651, 0.181, 6.301], [6.735, 7.722, 7.607], [9.37, 0.597, 8.053], [4.703, 0.427, 12.349], [8.494, 4.187, 7.746], [1.124, 5.967, 8.525], [9.398, 8.479, 7.1], [2.342, 7.92, 7.378], [1.857, 1.486, 7.012], [9.982, 3.631, 10.372], [4.525, 1.338, 10.008], [1.516, 7.024, 13.389], [7.787, 2.072, 12.1], [7.057, 4.287, 8.447], [3.905, 5.332, 12.894], [2.818, 5.676, 6.308], [5.484, 4.293, 8.791], [7.298, 6.801, 16.968], [4.62, 2.615, 6.534], [8.17, 0.663, 5.865], [8.886, 5.684, 7.33], [5.938, 8.082, 11.563], [2.571, 9.074, 12.195], [7.411, 8.319, 12.198], [1.88, 10.378, 6.78], [5.363, 6.623, 11.196], [0.78, 2.823, 10.925], [1.262, 6.018, 10.144], [4.791, 5.529, 7.997], [1.989, 0.835, 14.462], [4.958, 8.514, 12.842], [1.972, 9.331, 8.013], [1.638, 6.504, 7.058], [8.702, 3.042, 11.166], [3.299, 10.348, 14.316], [4.232, 5.453, 11.3], [9.27, 1.555, 6.73], [6.573, 7.714, 5.987], [1.041, 7.482, 10.783], [0.367, 1.914, 6.453], [4.869, 4.063, 5.802], [8.203, 0.492, 12.053], [4.868, 2.918, 8.136], [9.285, 6.987, 6.448], [3.149, 9.836, 9.005], [6.229, 2.372, 11.726], [9.59, 3.572, 8.774], [6.321, 9.27, 5.515], [4.744, 1.811, 11.532], [9.541, 9.507, 8.356], [2.135, 0.676, 10.892], [3.066, 2.214, 6.214], [2.773, 5.589, 10.566], [0.346, 6.641, 6.056], [5.498, 4.128, 20.305], [9.03, 4.274, 20.312], [8.924, 8.136, 18.706], [3.813, 0.694, 22.854], [6.342, 3.537, 16.073], [9.062, 9.786, 22.376], [7.311, 6.951, 19.041], [7.311, 7.381, 24.389], [10.756, 1.78, 19.186], [8.901, 10.527, 14.662], [3.49, 0.325, 17.145], [7.421, 1.651, 18.915], [10.812, 5.942, 22.866], [3.808, 4.568, 24.339], [9.066, 3.277, 23.962], [5.332, 5.416, 18.633], [5.564, 8.529, 23.96], [9.181, 0.285, 18.721], [2.064, 7.058, 22.573], [5.561, 1.812, 22.569], [5.563, 7.06, 22.571], [3.81, 9.818, 24.322], [8.705, 7.992, 14.534], [9.121, 9.458, 20.27], [1.254, 3.569, 18.354], [10.998, 8.435, 20.139], [7.154, 5.63, 20.669], [11.0, 9.037, 17.323], [10.811, 7.38, 24.388], [3.812, 5.941, 22.866], [3.787, 8.389, 20.713], [1.965, 4.439, 20.176], [10.978, 1.442, 17.165], [10.861, 3.184, 20.664], [7.312, 5.944, 22.863], [5.624, 9.516, 20.289], [10.816, 2.127, 24.382], [1.888, 4.845, 15.515], [9.062, 8.532, 23.961], [7.38, 0.406, 20.624], [9.067, 4.536, 22.383], [2.066, 1.812, 22.564], [2.058, 9.783, 22.375], [2.084, 6.047, 18.797], [7.315, 9.824, 24.332], [2.148, 0.922, 19.163], [5.568, 9.784, 22.376], [10.817, 4.57, 24.34], [2.126, 9.683, 20.282], [3.812, 2.124, 24.389], [7.344, 8.378, 20.582], [10.289, 6.497, 16.738], [5.558, 4.534, 22.383], [5.562, 3.277, 23.964], [7.248, 3.094, 20.493], [7.313, 4.57, 24.334], [10.618, 6.905, 18.733], [3.829, 7.045, 19.237], [8.186, 3.028, 15.424], [3.643, 3.14, 20.017], [9.061, 7.061, 22.572], [10.814, 0.692, 22.856], [7.312, 2.13, 24.385], [2.063, 8.527, 23.96], [7.312, 0.695, 22.857], [3.815, 7.378, 24.392], [10.812, 9.822, 24.331], [9.064, 1.812, 22.569], [5.638, 0.363, 18.693], [4.009, 0.442, 20.601], [2.065, 3.276, 23.962], [2.063, 4.532, 22.381], [4.998, 4.273, 17.023], [10.436, 9.048, 12.538], [3.367, 2.647, 11.976], [5.689, 2.814, 18.584], [2.948, 6.137, 14.49], [10.767, 0.378, 20.759], [9.054, 2.876, 18.839], [3.824, 5.628, 20.744], [8.718, 9.434, 13.142], [2.895, 7.909, 15.74], [8.694, 6.601, 15.786], [4.008, 1.462, 18.637], [9.706, 0.079, 16.564], [1.341, 3.3, 16.422], [4.407, 5.589, 15.928], [2.723, 8.669, 18.491], [2.352, 2.147, 15.289], [8.981, 5.622, 18.848], [8.329, 5.016, 14.981], [8.058, 1.475, 16.815], [10.77, 5.723, 20.641], [5.547, 8.037, 18.83], [3.575, 3.052, 17.297], [1.047, 10.32, 15.31], [10.166, 3.292, 15.696], [2.286, 9.331, 16.688], [1.262, 1.4, 13.138]]}, "run_times": ["melt and quench of 2 cells with the learned potential PET-MAD, 64 runs (171 atoms): 4,089 to 6,558 s each on 4 vCPUs (AMD EPYC).", "r²SCAN relaxation, 128 runs (171 atoms): 105 to 1,025 s each on 16 vCPUs (AMD EPYC, Intel Xeon).", "HSE06 single point, 4 runs (171 atoms): 503 to 756 s each on 16 vCPUs (AMD EPYC)."]}